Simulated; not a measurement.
{"formula": "AlPaTiO6", "space_group": "P-31c", "property": "relaxed structure and formation energy", "method": {"name": "r²SCAN", "program": "dft", "known_error": "On compounds of Pa to Cm in our tests, with or without rVV10, it missed over 50 measured formation enthalpies by 0.07 to 0.08 eV per atom and 147 volumes by 2.2% on average. Its competing phases and elements may have used any of our builds. Put on one zero, their energies agreed within 0.13 meV per atom in nine of ten, but about one magnetic run in fifty ended in another state."}, "notes": ["A learned potential took the relaxation's first steps, and DFT finished it. No distortion of lower symmetry was looked for, except any that an order of spins or orbitals brings, so the crystal may be unstable against one.", "The values with spin–orbit coupling rest on a further run, with no atom moved. All the others leave it out. With Pa to Cm we haven't tested the coupling's effect on the formation energy against measurement, and it can differ much between functionals and between programs.", "The hull is built from a list of measured and predicted phases of these elements, in the same method. Most of those were relaxed by a learned potential and then loosely by DFT, which in a few left the potential's cell as it was.", "In our tests the cohesive energies of 22 transition metals missed by 0.4 eV per atom on average, and a compound carries its elements' errors in proportion.", "In our tests the cohesive energies of Th to Cm missed by up to 1 eV per atom.", "Our list of phases has no other structure of this formula, so none was compared.", "Few compounds of Pa have been made, so a missing competing phase is likelier than usual.", "Protactinium has no stable isotope, so this crystal is radioactive.", "Where empty 5f levels set the gap, that in r²SCAN can be far narrower than a hybrid functional's, and we haven't tested it against measurement.", "With spin–orbit coupling a gap in r²SCAN is usually too narrow, so it needn't be nearer the real one than the gap without."], "values": {"formation_energy_eV_per_atom": -3.51, "energy_above_hull_meV_per_atom": 14, "cohesive_energy_eV_per_atom": 7.03, "band_gap_eV": 3.19, "gap_is_direct": false, "least_direct_gap_eV": 3.25, "density_g_per_cm3": 6.54, "volume_Å3_per_atom": 11.34, "magnetic_order": "none", "formation_energy_with_spin_orbit_eV_per_atom": -3.524, "band_gap_with_spin_orbit_eV": 3.06, "least_direct_gap_with_spin_orbit_eV": 3.11, "dimensions_of_bonding": 3, "is_polar": false, "nearest_neighbours_Å": {"Al–O": 1.9, "Ti–O": 1.95, "Pa–O": 2.2}, "neighbours": {"Al": "6 O at 1.90 Å [AlO₆ octahedron, angles 85 to 92°]", "Pa": "6 O at 2.20 Å [PaO₆ octahedron]", "Ti": "6 O at 1.95 Å [TiO₆ octahedron, angles 82 to 93°]", "O": "1 Al at 1.90 Å, 1 Ti at 1.95 Å (Al–O–Ti 96°) and 1 Pa at 2.20 Å"}, "shortest_distances_of_other_pairs_Å": {"Al–Ti": 2.87, "Al–Pa": 3.73, "Pa–Ti": 3.73}, "lowest_mixture_of_other_formulas": [{"formula": "Pa2O5", "space_group": "R-3m", "share_of_atoms": 0.389, "formation_energy_eV_per_atom": -3.848, "structure_is_from": "our own calculations"}, {"formula": "TiO2", "space_group": "I4_1/amd", "share_of_atoms": 0.333, "formation_energy_eV_per_atom": -3.326, "structure_is_from": "the Materials Project"}, {"formula": "Al2O3", "space_group": "R-3c", "share_of_atoms": 0.278, "formation_energy_eV_per_atom": -3.308, "structure_is_from": "the Materials Project"}], "energy_above_that_mixture_meV_per_atom": 14}, "structure": {"cell": {"a": 4.975, "c": 9.522}, "sites": [["Al", "2c", "1/3", "2/3", 0.25], ["Pa", "2b", 0, 0, 0], ["Ti", "2d", "2/3", "1/3", 0.25], ["O", "12i", 0.0078, 0.358, 0.1386]], "relaxed_in": "r²SCAN", "before_relaxation": {"source": "a calculated one from the Alexandria database", "space_group": "P-31c", "cell": {"a": 5.018, "c": 9.58}, "sites": [["Al", "2c", "1/3", "2/3", 0.25], ["Pa", "2b", 0, 0, 0], ["Ti", "2d", "2/3", "1/3", 0.25], ["O", "12i", 0.0078, 0.3566, 0.1383]]}}, "notes_on_the_results": {"notes": ["Through its 6 O, Al shares edges with 3 Ti, and corners with 6 Pa. Through its 6 O, Pa shares corners with 6 Al and 6 Ti. Through its 6 O, Ti shares edges with 3 Al, and corners with 6 Pa.", "The formation energy is relative to fcc Al, tetragonal Pa, ω-Ti (lower in r²SCAN than its usual form) and O₂ molecules.", "The TiO₂ in the mixture lies 14 meV per atom below its usual form, which is in space group P4_2/mnm (COD 9001681).", "No moments survive from a start with parallel spins.", "The band gap is indirect, from a point near k = (0.25, 0, 0) to M. The least direct gap lies at M. Here k is in the reciprocal axes of the conventional cell."]}, "run_times": {"relaxation_and_ground_state": ["The learned potential PET-MAD, first guess at the structure, which DFT may not use (18 atoms): 17 s on 4 vCPUs (AMD EPYC).", "r²SCAN single point, 3 runs (18 atoms): from 5 s (32 k-points) to 15 s (48 k-points, spin-polarised) on 4 vCPUs (AMD EPYC), summing to 28 s.", "r²SCAN relaxation (18 atoms, 48 k-points, 6 steps): 11 s on 4 vCPUs (AMD EPYC).", "r²SCAN single point with band energies, 3 runs (18 atoms, 48 k-points): from 6 s (bands at 28 k-points) to 16 s (bands at 55 k-points) on 4 vCPUs (AMD EPYC), summing to 29 s.", "r²SCAN+SOC single point with band energies, 2 runs (18 atoms, 32 k-points): 8 s (with a search for the band edges over many further k-points) and 10 s (bands at 11 k-points) on 16 vCPUs (Intel Xeon).", "Together these used 10 vCPU-minutes."]}}